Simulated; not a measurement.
{"material": "amorphous SiO₂/largely crystalline HfO₂ with an oxide layer of 75% V and 25% Dy", "family": "dipole layers between amorphous silica and largely crystalline hafnia", "design": {"dopant": "V", "codopant": "Dy", "share": 25}, "added_cations_1e14_per_cm2": {"Dy": 1.81, "V": 5.44}, "method": "Learned potentials made this structure. NEP89 quenched the two films, and PET-MAD relaxed them, and then, with every mass set to 25 u, melted the middle of the stack at 5000 K, held it at 3200 K for 4.5 ps, cooled it to 1400 K in 9 ps and then to 100 K, and relaxed it. r²SCAN in our DFT code at 500 eV (PAW, Γ point, dipole correction) then relaxed it for up to 12 steps, towards 0.12 eV/Å. Atoms tagged 0 stayed where the potentials put them, and those tagged 2 moved as one body. The undoped stacks' and crystalline oxides' values were calculated beforehand in our DFT code, with the same PAW files. A threshold shift is the vacuum step of a blank, which is the same stack with a layer of HfO₂, less this stack's. The learned potential is poor for open 4f shells, so it melted Y in place of Dy, and only the DFT relaxation tells the two apart. There Dy is trivalent, with its 4f electrons held in the core, so their levels are left out of the gap.", "check_against_measurements": "This method missed its check: for six elements, differences between mean shifts were 0.32 V off, where 0.25 was allowed and predicting no change gives 0.44. That supports a large change's direction, and not its size. The other quantities are unchecked. Measured with Dy alone, in other stacks: about −0.25 V from a 1 nm cap, of which an unknown share reached the interface (Van Elshocht et al., Journal of Vacuum Science and Technology B 27, 209, 2009). No measured shift was compared for V.", "limits": "There is no silicon channel, gate metal or fixed charge, and the layer was put at the interface by hand. The potentials have no explicit long-range electrostatics. PET-MAD's energies favour large dipoles more than r²SCAN's do, so it probably exaggerates differences between layers. The slab's free faces can set its gap. The melt's height is fixed by an assumed volume for each oxide, which the added thickness mostly repeats.", "note": "This is one small glass. Its step scatters from glass to glass by 0.6 to 1.2 V, depending on the layer, so only the mean of many is a prediction. A state's shares are as our DFT code divides it among the atoms, and another division would give other shares.", "caution": "Some of these results are doubtful; see the notes after them.", "zero_of_the_shifts": "The blank only adds HfO₂ to HfO₂, which should shift nothing, yet its vacuum step lies 0.26 ± 0.05 V from that of the stack with no layer, for an unknown cause. So the zero of these shifts is unsure by about that much, and those from the blank were mostly more negative than the measured ones. This layer's mean shift is negative from the blank and positive from the stack with no layer, so the calculation doesn't show which way it moves a threshold.", "threshold_shift_of_all_cells_V": {"mean": -0.246, "standard_error": 0.07, "cells": 124, "mean_from_the_stack_with_no_layer": 0.017}, "r2SCAN": {"vacuum_step_hafnia_less_silica_eV": 0.109, "slab_gap_eV": 2.163, "highest_filled_state_shares": {"Si": 0.0, "O": 0.95, "Hf": 0.05, "V": 0.0, "Dy": 0.0}, "lowest_empty_state_shares": {"Si": 0.02, "O": 0.22, "Hf": 0.01, "V": 0.75, "Dy": 0.0}, "threshold_shift_V": -0.505, "largest_force_left_eV_per_angstrom": 0.083, "dopants": {"Dy": {"effective_coordination_number": 6.11, "oxygen_bond_angstrom": 2.303, "share_of_its_oxygens_on_Si": 0.25, "share_of_its_oxygens_on_Hf": 0.67}, "V": {"effective_coordination_number": 3.83, "oxygen_bond_angstrom": 1.714, "share_of_its_oxygens_on_Si": 0.33, "share_of_its_oxygens_on_Hf": 0.5}}, "Si_O_Si_bridges": 42, "oxygens_on_one_Si": 12, "O_O_bonds": 0}, "structure_from_the_learned_potentials": {"cell_angstrom": [10.5, 10.5, 31.0], "elements": "Si O O Si Si Si Si O O Si Si O Si O O O O O O Si O O Si O O O O Si O Si O Si O O O O O O Si O O O Si O Si O Si Si O Si O Si Si O O Si O O O O O O O Si O Si O O O O O O O O O O Hf O O O O O O Hf Hf O Hf Hf Hf Hf O Hf O O Hf Hf Hf O O O O O O Hf Hf O O O O O O O Hf O O Hf O O O O O Hf O Hf O O O O O O O Hf O Hf O Hf Hf O O O Hf O Hf Hf O O O O V O V Dy O O Dy O O O V O V V O O V O O O O O", "tags": "11100111110010101000110110011010100010101011100001110010100110110111010111121121121111111211121121112122112111212211122121112212122112112111221111111111111111111111111111", "positions_angstrom": [[1.686, 4.707, 12.891], [5.255, 2.246, 12.691], [3.057, 9.304, 12.503], [3.596, 3.694, 6.749], [5.059, 10.08, 8.569], [6.602, 3.094, 12.528], [1.568, 8.627, 12.329], [3.542, 3.342, 10.922], [3.488, 1.2, 14.146], [0.747, 8.092, 15.235], [6.963, 6.134, 8.337], [6.933, 4.547, 8.627], [9.586, 9.71, 11.012], [4.485, 0.013, 5.359], [6.496, 4.552, 13.278], [4.47, 0.942, 7.873], [2.912, 5.709, 12.539], [0.477, 1.61, 8.016], [4.698, 9.013, 7.421], [1.615, 8.083, 7.208], [4.418, 7.505, 11.283], [10.349, 5.978, 9.44], [4.222, 6.594, 6.702], [0.662, 4.633, 11.653], [9.192, 3.779, 10.09], [10.227, 4.294, 7.358], [6.672, 10.283, 8.736], [4.335, 9.12, 11.467], [2.017, 3.953, 16.073], [5.058, 1.201, 6.356], [0.761, 5.222, 14.112], [3.952, 9.093, 5.958], [10.018, 0.161, 9.828], [4.401, 7.62, 5.421], [2.312, 8.982, 5.999], [0.42, 6.954, 7.136], [1.414, 6.879, 16.131], [8.428, 6.353, 7.634], [3.027, 4.06, 9.577], [5.656, 6.439, 7.445], [9.651, 7.995, 15.38], [4.059, 3.789, 8.297], [7.131, 9.466, 12.554], [8.25, 10.317, 11.727], [7.697, 3.441, 9.572], [4.502, 2.638, 5.905], [7.608, 0.792, 7.837], [0.862, 3.185, 7.833], [8.03, 2.126, 8.708], [8.051, 7.202, 10.98], [9.836, 0.86, 14.902], [9.947, 5.054, 10.7], [9.959, 5.845, 7.875], [2.048, 3.235, 6.733], [9.161, 8.261, 10.451], [10.395, 0.1, 8.27], [6.998, 6.926, 9.769], [1.39, 3.783, 9.26], [3.802, 5.15, 6.101], [4.324, 9.755, 9.972], [5.589, 9.783, 12.234], [8.996, 0.065, 7.408], [1.784, 7.569, 11.114], [3.092, 6.573, 11.178], [0.916, 9.347, 8.009], [6.242, 5.026, 14.818], [6.858, 3.231, 10.944], [7.336, 7.887, 12.275], [6.688, 1.162, 6.521], [3.159, 5.648, 9.886], [2.917, 7.122, 7.617], [8.81, 5.889, 11.525], [3.9, 10.254, 21.47], [10.241, 10.04, 18.054], [9.181, 7.587, 21.874], [6.774, 0.327, 25.641], [7.448, 3.207, 19.978], [6.078, 7.053, 17.166], [8.704, 6.103, 24.001], [0.966, 5.007, 18.256], [0.03, 5.93, 20.534], [9.968, 4.063, 23.26], [1.233, 1.646, 18.942], [6.462, 0.318, 17.629], [0.433, 0.805, 16.762], [4.79, 7.699, 19.788], [0.571, 10.304, 19.839], [5.755, 6.231, 20.82], [0.192, 2.436, 22.269], [5.302, 5.903, 24.51], [7.09, 2.135, 18.273], [5.646, 2.486, 22.633], [1.085, 8.719, 21.098], [3.614, 9.495, 24.469], [5.935, 10.252, 20.863], [10.381, 6.017, 22.681], [7.64, 7.681, 23.295], [6.559, 1.659, 20.894], [9.382, 2.579, 20.648], [9.442, 7.366, 18.351], [6.686, 4.905, 25.485], [7.827, 2.272, 13.33], [0.406, 7.604, 23.765], [5.534, 9.946, 24.451], [3.074, 8.404, 20.441], [4.951, 0.492, 19.129], [7.448, 2.77, 23.551], [6.207, 6.271, 22.76], [3.795, 5.1, 20.471], [3.6, 7.569, 22.184], [2.026, 2.566, 23.386], [6.366, 4.162, 21.334], [2.778, 0.638, 23.213], [6.1, 7.974, 24.621], [5.823, 4.574, 18.877], [8.312, 8.26, 20.062], [1.334, 3.629, 20.949], [6.419, 0.359, 22.834], [4.66, 4.19, 23.488], [6.788, 8.486, 21.553], [3.548, 6.635, 25.013], [2.881, 4.102, 22.294], [3.914, 2.435, 21.411], [8.224, 7.468, 16.614], [8.583, 9.361, 23.912], [9.927, 0.895, 23.356], [1.482, 0.938, 21.408], [8.939, 2.49, 25.59], [1.858, 7.323, 19.055], [1.875, 5.729, 22.978], [4.494, 1.381, 24.037], [3.334, 10.259, 15.451], [4.918, 0.595, 16.37], [8.216, 1.019, 24.471], [7.141, 9.702, 19.292], [10.239, 9.352, 22.692], [8.34, 4.146, 24.686], [9.359, 9.952, 20.87], [9.815, 4.975, 16.266], [7.427, 6.506, 19.907], [2.498, 7.762, 23.768], [1.493, 9.693, 23.517], [3.22, 1.307, 19.8], [0.086, 3.35, 19.119], [3.978, 8.371, 16.06], [4.946, 6.044, 14.949], [7.468, 9.218, 16.774], [3.755, 5.691, 17.546], [0.45, 6.462, 19.003], [7.524, 5.723, 15.536], [3.457, 2.212, 12.362], [3.828, 2.709, 15.827], [7.423, 9.942, 14.078], [1.243, 7.88, 13.71], [8.076, 3.572, 16.797], [2.396, 1.132, 16.57], [7.519, 1.425, 15.909], [5.868, 3.716, 15.717], [0.9, 5.182, 15.847], [2.346, 3.301, 13.334], [4.166, 4.569, 18.844], [4.615, 6.864, 16.476], [3.668, 2.98, 18.444], [9.974, 2.468, 17.296], [8.21, 0.974, 14.474], [0.337, 9.621, 12.038], [2.511, 9.966, 19.234], [1.347, 9.539, 15.67], [8.746, 4.232, 18.766], [2.741, 1.056, 11.582]]}, "structure_after_r2SCAN": {"cell_angstrom": [10.5, 10.5, 31.0], "elements": "Si O O Si Si Si Si O O Si Si O Si O O O O O O Si O O Si O O O O Si O Si O Si O O O O O O Si O O O Si O Si O Si Si O Si O Si Si O O Si O O O O O O O Si O Si O O O O O O O O O O Hf O O O O O O Hf Hf O Hf Hf Hf Hf O Hf O O Hf Hf Hf O O O O O O Hf Hf O O O O O O O Hf O O Hf O O O O O Hf O Hf O O O O O O O Hf O Hf O Hf Hf O O O Hf O Hf Hf O O O O V O V Dy O O Dy O O O V O V V O O V O O O O O", "tags": "11100111110010101000110110011010100010101011100001110010100110110111010111121121121111111211121121112122112111212211122121112212122112112111221111111111111111111111111111", "positions_angstrom": [[1.613, 4.79, 12.922], [5.082, 2.178, 12.643], [2.932, 9.364, 12.419], [3.596, 3.694, 6.749], [5.059, 10.08, 8.569], [6.356, 3.15, 12.466], [1.448, 8.668, 12.35], [3.469, 3.407, 10.965], [3.122, 1.189, 14.001], [0.377, 8.22, 15.241], [6.963, 6.134, 8.337], [6.933, 4.547, 8.627], [9.502, 9.746, 10.991], [4.485, 0.013, 5.359], [6.099, 4.626, 13.142], [4.47, 0.942, 7.873], [2.828, 5.776, 12.522], [0.477, 1.61, 8.016], [4.698, 9.013, 7.421], [1.615, 8.083, 7.208], [4.303, 7.547, 11.234], [10.319, 5.948, 9.451], [4.222, 6.594, 6.702], [0.615, 4.593, 11.668], [9.11, 3.779, 10.166], [10.227, 4.294, 7.358], [6.672, 10.283, 8.736], [4.23, 9.153, 11.43], [1.559, 3.976, 16.1], [5.058, 1.201, 6.356], [0.678, 5.389, 14.083], [3.952, 9.093, 5.958], [10.013, 0.179, 9.822], [4.401, 7.62, 5.421], [2.312, 8.982, 5.999], [0.42, 6.954, 7.136], [0.893, 6.986, 16.193], [8.428, 6.353, 7.634], [3.011, 4.084, 9.581], [5.656, 6.439, 7.445], [9.268, 8.137, 15.218], [4.059, 3.789, 8.297], [7.04, 9.515, 12.494], [8.139, 10.362, 11.637], [7.643, 3.428, 9.583], [4.502, 2.638, 5.905], [7.608, 0.792, 7.837], [0.862, 3.185, 7.833], [8.03, 2.126, 8.708], [8.02, 7.232, 10.977], [9.552, 1.08, 14.884], [9.898, 5.054, 10.73], [9.959, 5.845, 7.875], [2.048, 3.235, 6.733], [9.108, 8.294, 10.415], [10.395, 0.1, 8.27], [6.976, 6.922, 9.768], [1.39, 3.783, 9.26], [3.802, 5.15, 6.101], [4.268, 9.79, 9.939], [5.491, 9.792, 12.192], [8.996, 0.065, 7.408], [1.642, 7.578, 11.152], [2.98, 6.614, 11.152], [0.916, 9.347, 8.009], [5.831, 5.155, 14.676], [6.701, 3.227, 10.891], [7.283, 7.935, 12.247], [6.688, 1.162, 6.521], [3.076, 5.682, 9.864], [2.917, 7.122, 7.617], [8.799, 5.941, 11.55], [3.306, 10.373, 21.351], [9.695, 10.197, 17.97], [8.552, 7.715, 21.798], [6.131, 0.462, 25.552], [6.841, 3.377, 19.879], [5.67, 7.11, 17.073], [8.06, 6.238, 23.912], [0.379, 5.116, 18.15], [-0.589, 6.094, 20.413], [9.325, 4.198, 23.17], [0.695, 1.772, 18.832], [5.973, 0.468, 17.55], [0.041, 0.988, 16.798], [4.147, 7.765, 19.649], [-0.024, 10.415, 19.78], [5.124, 6.346, 20.754], [-0.454, 2.57, 22.194], [4.658, 6.038, 24.421], [6.55, 2.296, 18.167], [5.007, 2.636, 22.539], [0.484, 8.83, 21.014], [2.971, 9.629, 24.38], [5.354, 10.404, 20.764], [9.737, 6.152, 22.6], [6.997, 7.816, 23.206], [5.965, 1.82, 20.802], [8.76, 2.716, 20.557], [8.835, 7.496, 18.222], [6.043, 5.039, 25.395], [7.605, 2.427, 13.294], [-0.237, 7.739, 23.676], [4.891, 10.08, 24.361], [2.488, 8.531, 20.357], [4.396, 0.638, 19.014], [6.804, 2.904, 23.462], [5.582, 6.398, 22.681], [3.183, 5.205, 20.376], [2.996, 7.692, 22.106], [1.382, 2.701, 23.296], [5.716, 4.29, 21.248], [2.135, 0.773, 23.124], [5.456, 8.108, 24.532], [5.24, 4.704, 18.812], [7.694, 8.34, 19.976], [0.697, 3.767, 20.87], [5.776, 0.494, 22.744], [4.016, 4.325, 23.398], [6.162, 8.616, 21.447], [2.904, 6.769, 24.924], [2.237, 4.236, 22.217], [3.264, 2.535, 21.349], [7.768, 7.663, 16.423], [7.939, 9.495, 23.823], [9.283, 1.03, 23.267], [0.835, 1.067, 21.327], [8.295, 2.625, 25.501], [1.25, 7.452, 18.976], [1.231, 5.864, 22.889], [3.851, 1.515, 23.948], [2.909, 10.351, 15.434], [4.498, 0.762, 16.244], [7.573, 1.154, 24.382], [6.559, 9.814, 19.198], [9.597, 9.484, 22.617], [7.697, 4.281, 24.597], [8.746, 10.053, 20.773], [9.404, 4.93, 15.987], [6.831, 6.584, 19.895], [1.854, 7.897, 23.679], [0.849, 9.828, 23.428], [2.662, 1.424, 19.694], [-0.509, 3.481, 19.054], [3.579, 8.497, 16.032], [4.546, 6.191, 14.83], [6.955, 9.362, 16.641], [3.255, 5.826, 17.393], [-0.149, 6.592, 18.877], [7.113, 5.873, 15.368], [3.286, 2.186, 12.345], [3.379, 2.838, 15.597], [7.307, 10.033, 14.004], [1.149, 8.049, 13.803], [7.592, 3.702, 16.689], [2.016, 1.294, 16.471], [7.148, 1.533, 15.83], [5.441, 3.854, 15.578], [0.509, 5.25, 15.829], [2.344, 3.435, 13.444], [3.583, 4.711, 18.745], [4.2, 6.962, 16.388], [3.109, 3.124, 18.404], [9.429, 2.583, 17.263], [7.94, 1.119, 14.44], [0.207, 9.649, 12.062], [1.924, 10.093, 19.146], [0.925, 9.661, 15.761], [8.18, 4.395, 18.66], [2.564, 1.122, 11.44]]}, "notes_on_the_results": {"known_limit": "Where our DFT code holds a lanthanide's 4f shell in the core, it uses pslibrary's PAW files with an added f projector. That projector was set by agreement with VASP, so a repeat in VASP isn't wholly independent. "}, "run_times": ["melt and quench of 2 cells with the learned potential PET-MAD, 64 runs (170 atoms): 2,067 to 5,485 s each on 4 vCPUs (AMD EPYC, Intel Xeon).", "r²SCAN relaxation in our DFT code, 127 runs (170 atoms): 118 to 1,572 s each on 16 vCPUs (AMD EPYC, Intel Xeon).", "HSE06 single point in our DFT code, 4 runs (170 atoms): 917 to 1,765 s each on 16 vCPUs (AMD EPYC, Intel Xeon)."]}